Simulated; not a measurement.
{"material": "amorphous In₅₃Ga₂₇Zn₂₀ oxide", "family": "amorphous oxide semiconductors", "design": {"base": "In", "second": "Zn", "second_percent": 20, "third": "Ga", "third_percent": 27, "fourth": null, "fourth_percent": 0}, "nominal_atomic_percent": {"Ga": 11.25, "In": 22.08, "O": 58.33, "Zn": 8.33}, "method": "One cell of this glass, which learned potentials quenched from the melt and DFT then relaxed. One cell's values scatter about the glass's. Springs kept the hot anions from pairing. So fast a quench leaves more disorder than a real glass has, and the composition may really crystallise or unmix. VASP then calculated the cells in r²SCAN+rVV10 at one k-point, without spin. A cell counts as relaxed if no force is over 0.15 eV/Å. A learned potential proposes how the ions follow a strain or a field, and directions in which it slides are pinned. That can leave one cell's modulus a fifth too high. The moduli are Voigt's averages, an upper bound. Neighbours are counted within 1.32 times the cation's usual distance to its three nearest anions, and their means are over the cations. The mean bond length averages each kind of bond's median. The formation energy is from the elements' crystals and molecules, whose runs had their own cutoff and k-meshes, with no correction. The electrons' responses are plain r²SCAN's. ε∞ is from our DFT code, by perturbation theory on a 3×3×3 mesh, with the cells as VASP had relaxed them. The ions' part of κ is VASP's, with Born charges from a finite field at one k-point. The spectrum is VASP's, of independent electrons on a 3×3×3 mesh, with the empty bands raised by HSE06's shift. Tauc's line is fitted where α is 30,000 to 200,000 per cm, and no gap is given where it ends well below the cells' lowest transitions. The index is at 633 nm, from our DFT code's ε∞, with that spectrum's dispersion.", "check_against_measurements": {"summary": "Against measurements on dense films and bulk glasses of oxides and oxynitrides, this method's mean error, and its root-mean-square error in a change, were: density 1% low and 5% (45 cases); Young's modulus 18% low and 21% (29 cases); index 1% high and 3% (34 cases); dielectric constant κ 3% low and 37% (76 cases); Tauc gap 13% low and 23% (31 cases, and 1 with no value). Over amorphous materials of all sorts, they were 1% high and 2% for 50 bond lengths, and 1% high and 13% for 53 coordination numbers. No formation energy or thermal conductivity was compared. Those cases had ε∞ from VASP's finite field at one k-point, so the index and κ with our DFT code's ε∞ haven't been compared with measurements.", "properties": {"density": {"bar": "met", "least_change_taken_as_resolved": "12%"}, "Young's modulus": {"bar": "missed, with an error in a change of 21% (23% among films), against a bar of 11% and 64% for predicting no change", "least_change_taken_as_resolved": "26%"}, "refractive index": {"bar": "missed, with an error in a change of 4.1% among films, against a bar of 3.5% and 19% for predicting no change", "least_change_taken_as_resolved": "7%"}, "dielectric constant κ": {"bar": "missed, with an error in a change of 37% (45% among films), against a bar of 15% and 90% for predicting no change", "least_change_taken_as_resolved": "57%"}, "mean bond length": {"bar": "missed, with an error in a change of 2.7% among films, against a bar of 2% and 22% for predicting no change", "least_change_taken_as_resolved": "4%"}, "mean coordination number": {"bar": "missed, with an error in a change of 13% (15% among films), against a bar of 10% and 69% for predicting no change", "least_change_taken_as_resolved": "17%"}}}, "atoms_in_the_cell": {"Ga": 12, "In": 22, "O": 59, "Zn": 8}, "density_g_per_cm3": 6.371, "youngs_modulus_gpa": 123.05, "mean_coordination": 5.214, "mean_bond_length_angstrom": 2.076, "formation_energy_ev_per_atom": -1.821, "static_dielectric_constant": 15.273, "refractive_index": 2.115, "bulk_modulus_gpa": 115.275, "shear_modulus_gpa": 46.536, "electronic_dielectric_constant": 4.255, "hse06_gap_between_levels_at_gamma_ev": 2.38, "failures": [], "structure_from_the_learned_potential": {"cubic_cell_side_angstrom": 10.819, "positions_angstrom": {"Ga": [[6.997, 2.664, 2.003], [1.771, 2.641, 8.902], [10.646, 9.384, 9.678], [1.422, 0.612, 0.624], [8.302, 6.427, 4.691], [9.463, 3.771, 7.691], [4.416, 4.309, 7.648], [2.707, 7.194, 8.211], [9.954, 9.059, 4.622], [0.282, 3.432, 0.706], [9.342, 0.539, 2.378], [1.258, 5.81, 10.395]], "In": [[7.984, 1.093, 5.15], [1.606, 0.371, 3.565], [8.858, 8.271, 1.77], [8.325, 5.057, 10.252], [10.534, 6.683, 7.179], [3.24, 5.853, 2.644], [10.174, 3.399, 4.537], [2.77, 8.636, 5.187], [3.224, 10.478, 9.022], [5.42, 9.647, 6.926], [3.13, 1.507, 6.18], [4.535, 5.802, 10.234], [3.746, 2.834, 0.519], [1.163, 8.392, 1.804], [1.99, 4.954, 6.075], [6.334, 0.162, 0.55], [10.614, 0.926, 7.136], [6.656, 8.116, 10.148], [5.531, 3.781, 4.839], [6.235, 2.268, 8.605], [4.186, 8.943, 1.514], [6.567, 5.978, 2.035]], "O": [[5.422, 1.891, 1.343], [1.92, 4.972, 3.985], [9.312, 10.428, 6.056], [0.244, 3.665, 2.511], [1.872, 3.903, 10.443], [7.99, 6.756, 0.665], [1.468, 10.051, 10.11], [2.756, 3.374, 7.425], [2.319, 1.866, 1.926], [4.217, 6.076, 8.168], [8.677, 9.845, 3.362], [6.846, 2.514, 3.847], [4.007, 2.387, 4.409], [10.344, 4.958, 10.789], [0.046, 2.724, 8.3], [7.734, 9.453, 0.448], [8.128, 1.348, 1.277], [9.076, 2.485, 6.341], [9.155, 5.116, 3.776], [7.082, 0.722, 9.503], [2.476, 10.062, 1.736], [4.089, 5.016, 5.856], [4.645, 0.67, 7.645], [3.427, 8.878, 7.647], [6.338, 10.701, 5.246], [6.554, 6.104, 9.423], [6.939, 5.832, 5.803], [5.222, 5.486, 3.548], [9.677, 10.808, 8.873], [6.939, 8.55, 7.974], [1.227, 2.049, 4.927], [0.173, 10.712, 2.02], [1.209, 5.975, 8.504], [9.477, 1.6, 3.828], [7.389, 7.456, 3.39], [3.038, 7.872, 3.104], [3.325, 10.676, 4.774], [1.888, 7.087, 6.341], [4.799, 3.624, 9.445], [2.754, 1.478, 10.079], [8.942, 5.54, 8.078], [8.239, 3.194, 9.129], [10.464, 8.357, 0.361], [4.845, 9.698, 10.4], [10.433, 7.721, 3.121], [1.415, 6.252, 1.466], [7.291, 4.231, 1.184], [5.571, 10.158, 2.54], [4.968, 8.386, 5.269], [1.806, 0.8, 7.644], [10.729, 4.685, 6.206], [2.761, 7.088, 10.165], [10.756, 1.752, 0.115], [9.296, 7.637, 5.676], [5.274, 7.264, 0.9], [4.176, 4.743, 1.175], [5.836, 3.319, 6.893], [0.888, 9.589, 4.754], [10.209, 8.388, 8.227]], "Zn": [[8.956, 1.463, 9.988], [8.663, 9.437, 7.656], [4.9, 0.721, 3.773], [2.121, 3.115, 3.418], [0.02, 5.672, 2.803], [6.546, 9.159, 3.941], [5.172, 6.54, 5.295], [7.149, 6.364, 7.613]]}}, "structure_relaxed_by_dft": {"cubic_cell_side_angstrom": 10.798, "positions_angstrom": {"Ga": [[6.984, 2.654, 1.987], [1.757, 2.615, 8.892], [10.631, 9.365, 9.653], [1.444, 0.596, 0.628], [8.265, 6.409, 4.678], [9.425, 3.762, 7.663], [4.408, 4.303, 7.64], [2.68, 7.192, 8.198], [9.929, 9.044, 4.616], [0.29, 3.415, 0.72], [9.328, 0.531, 2.346], [1.239, 5.801, 10.384]], "In": [[7.97, 1.084, 5.125], [1.61, 0.378, 3.569], [8.842, 8.254, 1.764], [8.304, 5.049, 10.22], [10.5, 6.665, 7.156], [3.231, 5.848, 2.659], [10.164, 3.394, 4.517], [2.768, 8.64, 5.196], [3.228, 10.454, 9.007], [5.419, 9.636, 6.912], [3.141, 1.516, 6.183], [4.511, 5.794, 10.221], [3.737, 2.836, 0.523], [1.168, 8.383, 1.792], [1.979, 4.946, 6.084], [6.332, 0.159, 0.523], [10.619, 0.929, 7.078], [6.645, 8.099, 10.116], [5.548, 3.789, 4.844], [6.228, 2.254, 8.589], [4.195, 8.929, 1.521], [6.557, 5.965, 2.029]], "O": [[5.411, 1.884, 1.31], [1.912, 4.97, 3.998], [9.299, 10.409, 6.031], [0.258, 3.664, 2.525], [1.875, 3.892, 10.429], [7.979, 6.745, 0.655], [1.492, 9.989, 10.106], [2.746, 3.366, 7.423], [2.321, 1.867, 1.949], [4.189, 6.073, 8.161], [8.649, 9.829, 3.351], [6.788, 2.455, 3.825], [3.992, 2.418, 4.408], [10.315, 4.942, 10.78], [0.031, 2.71, 8.278], [7.732, 9.434, 0.435], [8.116, 1.348, 1.237], [9.039, 2.483, 6.306], [9.111, 5.096, 3.751], [7.077, 0.677, 9.436], [2.497, 10.054, 1.748], [4.075, 5.013, 5.848], [4.641, 0.676, 7.638], [3.42, 8.865, 7.617], [6.326, 10.684, 5.247], [6.522, 6.087, 9.399], [6.905, 5.785, 5.785], [5.216, 5.471, 3.542], [9.688, 0.001, 8.832], [6.93, 8.518, 7.942], [1.213, 2.035, 4.956], [0.184, 10.657, 2.02], [1.193, 5.951, 8.487], [9.447, 1.612, 3.789], [7.368, 7.449, 3.374], [3.042, 7.869, 3.113], [3.335, 10.672, 4.774], [1.865, 7.083, 6.322], [4.792, 3.612, 9.438], [2.756, 1.46, 10.082], [8.908, 5.535, 8.064], [8.206, 3.181, 9.114], [10.443, 8.325, 0.358], [4.844, 9.663, 10.367], [10.42, 7.712, 3.124], [1.416, 6.241, 1.48], [7.283, 4.223, 1.174], [5.577, 10.156, 2.524], [4.966, 8.379, 5.258], [1.814, 0.797, 7.648], [10.692, 4.675, 6.189], [2.74, 7.089, 10.159], [10.747, 1.728, 0.123], [9.254, 7.621, 5.668], [5.264, 7.247, 0.903], [4.163, 4.739, 1.186], [5.824, 3.299, 6.88], [0.886, 9.589, 4.769], [10.182, 8.361, 8.207]], "Zn": [[8.95, 1.458, 9.953], [8.643, 9.436, 7.645], [4.911, 0.753, 3.758], [2.168, 3.117, 3.448], [0.008, 5.671, 2.798], [6.518, 9.143, 3.935], [5.14, 6.537, 5.279], [7.125, 6.374, 7.587]]}}, "run_times": ["r²SCAN response to a field in our DFT code, 4 runs (96 to 101 atoms): 26 to 32 s each on one H100."]}